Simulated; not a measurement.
{"formula": "Ag3Sn2Ge3P6", "space_group": "I-43m", "property": "electronic permittivity and Born charges", "method": {"name": "HSE06 perturbation theory, with the ions held, on the structure from r²SCAN", "program": "dft", "known_error": "In our tests of HSE06 on 19 crystals without moments, the electronic permittivity was typically 2% from the measured one, and at worst 35% too low."}, "notes": ["The structure's stability wasn't tested in HSE06.", "The values leave out spin–orbit coupling."], "caution": "Some of these results are doubtful; see the notes after them.", "structure": {"cell": {"a": 10.541}, "sites": [["Ag", "12e", 0.1941, 0, 0], ["Sn", "8c", 0.2064, 0.2064, 0.2064], ["Ge", "12d", 0.25, 0.5, 0], ["P", "24g", 0.1253, 0.1253, 0.6341]], "relaxed_in": "r²SCAN", "starting_structure": "a measured one from the Crystallography Open Database"}, "values": {"electronic_permittivity": null, "refractive_index": null, "principal_refractive_indices": null, "birefringence": null, "reflectance_below_the_gap": null, "electronic_polarisability_Å3_per_formula_unit": null, "electronic_permittivity_tensor": null, "born_charges_e": null}, "ground_state": {"method": "r²SCAN", "program": "dft", "energy_above_hull_meV_per_atom": 0, "magnetic_order": "none"}, "notes_on_the_results": {"notes": ["The numbers that follow are only as calculated, and are too unsure to count as results. The response to a field didn't converge with the k-points of our usual mesh, and no finer one was run.", "Electronic permittivity ε∞, with the ions held: 14.84. Well below the gap and above the vibrations, the mean gives a refractive index of 3.852.", "Born charges in e, as means over directions: Ag +1.04 (principal values +0.49, +1.24 and +1.39), Sn +1.51 (principal values +1.20, +1.20 and +2.12), Ge +1.89 (principal values +0.86, +2.40 and +2.40), P −1.97 (principal values −2.57, −1.85 and −1.49).", "Where the gap without exact exchange is narrow or closed, as it is here, HSE06's electronic permittivity can be far off.", "The remaining notes are on the crystal's structure and ground state.", "The ground state's band edges weren't searched for again with spin–orbit coupling, so its gap with that may be too wide.", "In r²SCAN, a gap as narrow as this crystal's is often half the real one, or less."]}, "run_times": {"this_property": ["HSE06 single point (28 atoms, 3×3×3 k-mesh): 78 s on 16 vCPUs (AMD EPYC).", "HSE06 DFPT permittivity and Born charges with their ground state (28 atoms, 3×3×3 k-mesh): 16 min on 32 vCPUs (AMD EPYC).", "Together these used 8.8 vCPU-hours."]}}